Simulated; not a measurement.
{"formula": "CaRh4Zn8", "space_group": "I4/mmm", "property": "plasma frequency and Fermi velocity", "method": {"name": "r²SCAN", "program": "The DFT code and BoltzTraP2 26.3.1", "known_error": "In our tests on 28 metals, its plasma frequencies missed the measured ones by 13% in the median and were mostly too high, most of all in the magnets Fe and FeSn, at 1.7 and 2.6 times the measured."}, "notes": ["BoltzTraP2 interpolated the bands from 1765 irreducible k-points. The sums over the Fermi surface are at 300 K, without spin–orbit coupling. The plasma frequency is Drude's, unscreened. All electrons are taken to have one mean free path λ, which isn't calculated. Correlations that make electrons heavier are left out."], "values": {"plasma_frequency_eV": 5.44, "rms_fermi_velocity_1e5_m_per_s": 7.41, "resistivity_times_mean_free_path_1e-16_ohm_m2": 12.9, "lowest_plasma_frequency_eV": 3.93, "highest_plasma_frequency_eV": 6.06, "resistivity_times_mean_free_path_along_best_axis_1e-16_ohm_m2": 10.6, "resistivity_times_mean_free_path_along_worst_axis_1e-16_ohm_m2": 22.8}, "structure": {"cell": {"a": 8.466, "c": 5.605}, "sites": [["Ca", "2a", 0, 0, 0], ["Rh", "8f", 0.25, 0.25, 0.25], ["Zn", "8i", 0.3323, 0, 0], ["Zn", "8j", 0.2702, 0.5, 0]], "relaxed_in": "r²SCAN", "starting_structure": "a calculated one from the Alexandria database"}, "ground_state": {"method": "r²SCAN", "program": "dft", "energy_above_hull_meV_per_atom": 37, "magnetic_order": "none"}, "notes_on_the_results": {"notes": ["The plasma frequency is 6.06 eV in the ab plane and 3.93 along c, with a root mean square of 5.44. On their own k-mesh, these sums have 0.32 states per eV and atom at the Fermi level.", "The resistivity times λ is 10.6 × 10⁻¹⁶ Ω m² in the ab plane and 22.8 along c, with a harmonic mean of 12.9."]}, "run_times": {"this_property": ["r²SCAN single point with band energies (13 atoms, 256 k-points, bands at 46 k-points): 19 s on 4 vCPUs (AMD EPYC).", "r²SCAN single point with band energies, 9 runs (13 atoms, 256 k-points): from 12 s (bands at 120 k-points) to 31 s (bands at 882 k-points) on 16 vCPUs (AMD EPYC), summing to 3.1 min.", "BoltzTraP2, band interpolation and Boltzmann transport, 5 runs (13 atoms, 7 bands): from 9 s (120 irreducible k-points) to 34 s (1,765 irreducible k-points) on 4 vCPUs (AMD EPYC), summing to 78 s.", "Together these used 57 vCPU-minutes."]}}